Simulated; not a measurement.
{"formula": "LiNdSn", "space_group": "P6_3mc", "property": "Mössbauer parameters", "of": {"nucleus": "119Sn"}, "method": {"name": "r²SCAN", "program": "our DFT code", "known_error": "In our tests its isomer shifts missed 27 measured ones by 0.12 mm/s on average, and its splittings were typically a quarter off, and too large for tin(II)."}, "notes": ["The parameters are for atoms at rest. Velocities are for the γ ray of 23.87 keV. The splitting has the sign of eQVzz, for the excited level's tabulated quadrupole moment Q of −132 mb (Stone, IAEA, INDC(NDS)-0833, 2021). A site's number counts its element's sites in the structure's order.", "The isomer shift is against CaSnO₃ or SnO₂, from the density at the nucleus by a straight line that is fitted to the measured shifts of 27 sites. How well it ranks similar crystals hasn't been tested. Any hyperfine field from the 4f moments of Nd is left out.", "Spin–orbit coupling is left out, which can move the gradients at and beside Sn. In our tests it moved some heavy elements' by next to nothing, and Bi's in Bi₂Se₃ by over half.", "The remaining notes are on the crystal's structure and ground state.", "Nd is calculated as trivalent, with its 4f electrons held in the core, so their moment and levels are left out. Its PAW file is pslibrary's, regenerated with an added f projector that was set by agreement with VASP.", "The ground state's values with spin–orbit coupling are our DFT code's without it, plus the changes that VASP finds in r²SCAN, since our DFT code can't add it with our PAW files that hold 4f electrons in the core."], "structure": {"cell": {"a": 9.513, "c": 7.733}, "sites": [["Li", "2b", "1/3", "2/3", 0], ["Li", "6c", 0.1667, 0.8333, 0.3908], ["Nd", "2a", 0, 0, 0.177], ["Nd", "6c", 0.4894, 0.5106, 0.682], ["Sn", "2b", "1/3", "2/3", 0.4145], ["Sn", "6c", 0.1667, 0.8333, 0.9463]], "relaxed_in": "r²SCAN", "starting_structure": "a calculated one from the Materials Project"}, "values": {"sites": {"Sn1": {"isomer_shift_mm_per_s": 1.78, "quadrupole_splitting_mm_per_s": -0.32, "Vzz_1e21_V_per_m2": 3.8, "asymmetry": 0, "Vzz_axis": "along c"}, "Sn2": {"isomer_shift_mm_per_s": 1.8, "quadrupole_splitting_mm_per_s": -0.48, "Vzz_1e21_V_per_m2": 5.72, "asymmetry": 0.12, "Vzz_axis": "at 63° to its shortest bond (to Li)"}}, "mean_isomer_shift_mm_per_s": 1.79}, "ground_state": {"method": "r²SCAN", "program": "our DFT code", "energy_above_hull_meV_per_atom": 0, "magnetic_order_without_4f_moments": "none"}, "notes_on_the_results": {"notes": ["By Löwdin's projections, Sn1's valence shell holds 1.41 s and 3.60 p electrons, of which the p orbital along the axis of Vzz holds 1.18 electrons, and the two across it 1.21 each on average; Sn2's valence shell holds 1.42 s and 3.56 p electrons, of which the p orbital along the axis of Vzz holds 1.16 electrons, and the two across it 1.20 each on average. These counts move charge from anions to cations, so they compare only between sites with like neighbours, and to about 0.03 electron. In our tests an imbalance of under 0.2 electron followed the gradient poorly. In a few test crystals an s electron was worth about +3.6 mm/s of shift, and a p electron −0.4."]}, "run_times": {"this_property": ["Our DFT code, r²SCAN single point with electric field gradients, 2 runs (24 atoms): 20 s (189 k-points) and 34 s (441 k-points) on 16 vCPUs (AMD EPYC).", "Our DFT code, r²SCAN single point (24 atoms, 189 k-points): 36 s on 16 vCPUs (AMD EPYC).", "Together these used 24 vCPU-minutes."]}}